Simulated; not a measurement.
{"formula": "NaPuWO4(SeO4)", "space_group": "I-4", "property": "band gap", "method": {"name": "HSE06, without phonons or spin–orbit coupling", "program": "dft", "known_error": "We have no test on such magnets, and in our tests on four magnetic dioxides of actinides HSE06 missed the measured gap by 0.3 eV on average."}, "notes": ["Spin–orbit coupling, which is left out, splits a partly filled f shell, and may change this gap markedly.", "The remaining notes are on the crystal's structure and ground state.", "A partly filled 5f shell has several states in r²SCAN, and a calculation can end in one that is up to 0.1 eV per atom above the lowest, with another gap and another ranking of the magnetic orders.", "r²SCAN puts the filled 5f levels of plutonium too high and the empty ones too low, so the real gap may be much wider than r²SCAN's, as it was by 1.5 to 2 eV in our tests of three dioxides.", "r²SCAN can choose the wrong magnetic order, or give one to a crystal that really has none."], "caution": "The crystal's structure or ground state is in some doubt; see the notes after the results.", "values": {"band_gap_eV": 2.93, "gap_type": "direct", "valence_top_at": "Γ", "conduction_bottom_at": "Γ", "least_direct_gap_eV": 2.93, "band_gap_with_spin_orbit_eV": null}, "structure": {"cell": {"a": 5.239, "c": 11.532}, "sites": [["Na", "2a", 0, 0, 0], ["Pu", "2c", 0, 0.5, 0.25], ["W", "2b", 0, 0, 0.5], ["Se", "2d", 0, 0.5, 0.75], ["O", "8g", 0.1314, 0.2524, 0.4146], ["O", "8g", 0.1439, 0.7204, 0.8291]], "relaxed_in": "r²SCAN", "starting_structure": "a calculated one from the Open Quantum Materials Database"}, "ground_state": {"method": "r²SCAN", "program": "dft", "energy_above_hull_meV_per_atom": 72, "band_gap_eV": 0.57, "band_gap_with_spin_orbit_eV": 0.44, "magnetic_order": "ferromagnetic", "kind_of_order_is_decided_in_this_method": false}, "notes_on_the_results": {"notes": ["Both edges belong to the majority spin.", "HSE06 with spin–orbit coupling isn't set up here for magnets. The change that the coupling makes in r²SCAN would leave a gap of 2.81 eV, but what it does to this partly filled shell there needn't hold in HSE06.", "The remaining notes are on the crystal's structure and ground state.", "The ground state's moments on plutonium are the spins alone, without the orbital moments that spin–orbit coupling brings. The real moments on plutonium, and their order, may be quite different, or they may vanish.", "The magnetic order is undecided, since the lowest states are too close to rank with confidence.", "A distortion to a lower symmetry strains the crystal by up to 0.2% and shifts atoms by up to 0.01 Å, which is averaged out in the structure that is given.", "A run with spin–orbit coupling can settle in several states, so it was started both afresh and from the saved density of a run without the coupling. The start from the density gives the values with the coupling, since it ended 145 meV per Pu atom below the fresh start, which had no gap, or one under 0.05 eV. These starts can't rule out a still lower state. Each run that read the density was on the DFT code, and its time includes a repeat of the run that saved it."]}, "run_times": {"this_property": ["HSE06 single point with band energies, 2 runs (12 atoms, 45 k-points, bands at 5 k-points, spin-polarised): 3.0 to 5.3 min each on 16 vCPUs (Intel Xeon).", "PBEsol+U single point, 2 runs (12 atoms, 16 k-points, spin-polarised): 10 to 39 s each on 4 vCPUs (Intel Xeon).", "PBEsol+U search for the lowest filling of the orbitals (12 atoms, 16 k-points, spin-polarised, light settings): 2.7 min on 4 vCPUs (Intel Xeon).", "Together these used 2.5 vCPU-hours."]}}